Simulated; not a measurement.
{"formula": "MgSnAs2", "space_group": "I-42d", "property": "electric field gradients and quadrupole couplings", "method": {"name": "r²SCAN+rVV10", "program": "dft", "known_error": "In our tests on 74 crystals, 83 quadrupole couplings of various elements lay typically 10% from the measured ones, and within 25% four times in five, though small ones can be far off."}, "notes": ["The gradients are for atoms at rest. Vzz is the tensor's principal value of largest size. A coupling is the size of eQVzz/h, for the isotope's tabulated quadrupole moment Q (Stone, IAEA, INDC(NDS)-0833, 2021).", "Spin–orbit coupling is left out, which can move the gradients at and beside Sn. In our tests it moved some heavy elements' by next to nothing, and Bi's in Bi₂Se₃ by over half."], "caution": "The crystal's structure or ground state is in some doubt; see the notes after the results.", "structure": {"cell": {"a": 6.072, "c": 11.871}, "sites": [["Mg", "4a", 0, 0, 0], ["Sn", "4b", 0, 0, 0.5], ["As", "8d", 0.2499, 0.25, 0.125]], "relaxed_in": "r²SCAN+rVV10", "starting_structure": "a calculated one from the Materials Project"}, "values": {"sites": {"Mg": {"Vzz_1e21_V_per_m2": 0.31, "asymmetry": 0.0, "isotope": "25Mg", "quadrupole_coupling_size_MHz": 1.5, "highest_NQR_line_MHz": 0.45}, "Sn": {"Vzz_1e21_V_per_m2": 0.38, "asymmetry": 0.0}, "As": {"Vzz_1e21_V_per_m2": -21.0, "asymmetry": 0.68, "Vzz_axis": "at 36° to its shortest bond (to Mg)", "isotope": "75As", "quadrupole_coupling_size_MHz": 158, "highest_NQR_line_MHz": 84.8}}}, "ground_state": {"method": "r²SCAN+rVV10", "program": "dft", "energy_above_hull_meV_per_atom": 0, "magnetic_order": "none"}, "notes_on_the_results": {"notes": ["By Löwdin's projections, As's p orbital along the axis of Vzz holds 1.69 electrons, and the two across it 1.24 each on average. These counts move charge from anions to cations, so they compare only between sites with like neighbours, and to about 0.03 electron. In our tests such counts followed large changes of a gradient, but not always those of about 10%.", "The remaining notes are on the crystal's structure and ground state.", "At its size, the gap in r²SCAN+rVV10 is typically 20 to 40% too narrow, by our tests, and can be under half the real one."]}, "run_times": {"this_property": ["r²SCAN+rVV10 single point with electric field gradients (8 atoms, 200 k-points): 18 s on 4 vCPUs (AMD EPYC).", "r²SCAN+rVV10 single point (8 atoms, 200 k-points): 23 s on 4 vCPUs (AMD EPYC).", "Together these used 2.7 vCPU-minutes."]}}